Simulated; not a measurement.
{"formula": "Sr2BN2F", "space_group": "Pnma", "property": "point defect", "of": {"defect": "Be on B's site"}, "method": {"name": "r²SCAN supercell at one k-point, searched from several starting structures in PBEsol, corrected for its size, and set against HSE06's band edges", "program": "VASP 6.6.1, with our DFT code for the band edges and the permittivity, and pydefect 0.10.1 for the correction", "known_error": "Twenty-four acceptors' levels were 0.26 eV from measured ones on average, and mostly too deep; formation energies were 0.5 eV off for Schottky and Frenkel pairs, nearly all in halides, and a like calculation of neutral oxygen vacancies was 0.8 eV off."}, "notes": ["Charges from +1 to −1 were calculated, in a supercell of 72 atoms whose images lie 9.9 Å apart. There, at one mean-value k-point, away from Γ, VASP relaxed nine defect structures with PBEsol, and then, with r²SCAN, the best at each charge that the defect held. A relaxation stops, often at its first step in the second functional, once it is predicted to gain under 4 meV more in the first or 8 meV in the second, and that gain is counted. One that runs out of steps may have up to 50 meV left. The size correction (after Kumagai and Oba) uses a static permittivity of 9.4 to 10.4 by axis.", "The remaining notes are on the crystal's structure and ground state.", "The gap in r²SCAN is typically 20 to 30% too narrow, by our tests."], "caution": "Some of these results are doubtful; see the notes after them.", "structure": {"cell": {"a": 9.865, "b": 3.908, "c": 10.197}, "sites": [["Sr", "4c", 0.0262, 0.25, 0.1616], ["Sr", "4c", 0.1767, 0.25, 0.5201], ["B", "4c", 0.2289, 0.25, 0.8276], ["N", "4c", 0.1472, 0.25, 0.9337], ["N", "4c", 0.3173, 0.25, 0.7293], ["F", "4c", 0.4538, 0.25, 0.1005]], "relaxed_in": "r²SCAN", "starting_structure": "a measured one from the Crystallography Open Database"}, "values": {"host_band_gap_eV": 3.74, "stable_charges": [0, -1], "transition_levels": [{"charges": "0/-1", "above_valence_band_eV": 1.03, "below_conduction_band_eV": 2.71}], "formation_energy_with_fermi_level_at_valence_band_top_eV": {"0": 2.04, "-1": 3.06}, "formation_energy_with_fermi_level_in_mid_gap_eV": 1.19, "growth_for_these_energies": {"favours_the_defect": "most", "chemical_potentials_from_elements_at_0_K_eV": {"Be": -1.73, "B": -2.94}, "in_equilibrium_with": ["N₂ gas at 1000 K and 1 bar", "solid SrF₂ from the Materials Project", "solid SrBe₂N₂ from the Materials Project", "solid Sr₂NF (structure by analogy)"]}, "unpaired_electrons": {"0": 1, "-1": 0}, "capture_of_a_carrier": {"charge_before": 0, "captures": "electron", "zero_phonon_line_eV": 2.71, "relaxation_energy_eV": 0.69, "mean_phonon_energy_meV": 55, "huang_rhys_factor": 12.6, "classical_barrier_to_nonradiative_capture_eV": 1.48, "emission_peak_if_radiative_eV": 2.02, "emission_width_at_300_K_eV": 0.52}}, "ground_state": {"method": "r²SCAN", "program": "our DFT code", "energy_above_hull_meV_per_atom": 0, "magnetic_order": "none"}, "notes_on_the_results": {"notes": ["Aligned by the mean electrostatic potential, HSE06's valence-band top lies 0.49 eV below r²SCAN's, and its conduction-band bottom 0.20 eV above r²SCAN's, whose gap is 3.05 eV with the supercell's settings. Unless it is said below, a deep level stays put while those edges move, so its depth changes by that edge's shift.", "At a charge of −1, it has 2 N at 1.48 to 1.52 Å, where B had 2 N at 1.34 Å. At a charge of 0, with one unpaired electron and 78% of the atoms' spin on two N, it has 2 N at 1.49 Å, where B had 2 N at 1.34 Å.", "At a charge of 0 the defect can capture an electron from the conduction-band bottom, which frees 2.71 eV. The atoms then move, by 2.3 amu^½ Å in mass-weighted distance, and give 0.69 eV to phonons, so the emission peaks at 2.02 eV. Of that relaxation, 0.35 eV is the correction for the cell's size, mostly for the ions' polarisation beyond it. The motion and its forces are only those within the cell. By the forces that set off that motion, the phonons' mean energy is 55 meV, and so the Huang–Rhys factor is 13. That makes the band 0.46 eV wide at half its height in the cold, and 0.52 eV at 300 K. The two states' parabolas cross 1.5 eV up, which is the classical barrier to capture without light. Any error in HSE06's gap passes into these energies. Stiff modes rule the phonons' mean energy, so the Huang–Rhys factor is a lower bound. In our tests in GaN, this method's emission peaks were 0.15 to 0.9 eV too low.", "F₂ and N₂ are taken as no richer than at 1000 K and 1 bar, and all else is at 0 K. With the Fermi level less than 0.68 eV below the conduction-band bottom its energy is below zero, so it would form until it had pushed the Fermi level back.", "Only the nearest neighbours are listed, so longer bonds may be left out. HSE06 often makes so wide a gap too narrow, by a few tenths of an eV or, in the widest, by over 2 eV, so levels may lie further from one edge or both than is given, and one just inside the true gap may be missed. The edges' error also passes into the formation energies of charged states, and of those with a shallow or localised carrier."]}, "run_times": {"this_property": ["Our DFT code, r²SCAN single point (24 atoms, 24 k-points): 14 s on 4 vCPUs (AMD EPYC).", "Our DFT code, HSE06 single point (24 atoms, 12 k-points): 58 s on 16 vCPUs (AMD EPYC).", "Our DFT code, r²SCAN single point with band energies (24 atoms, 48 k-points, bands at 4 k-points): 24 s on 4 vCPUs (AMD EPYC).", "Our DFT code, r²SCAN DFPT Γ-point phonons, permittivity and Born charges with their ground state (24 atoms, 24 k-points, further k-points of its own for the field's response): 51 s on 16 vCPUs (AMD EPYC).", "pydefect, finite-size charge corrections, 11 runs: 2 to 3 s each on 4 vCPUs (AMD EPYC), summing to 27 s.", "Its runs, timed or not, include those on the perfect crystal, and any on an element, but not those behind its hull of competing phases."]}}